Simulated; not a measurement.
{"material": "amorphous SiO₂/largely crystalline HfO₂ with an oxide layer of 75% Na and 25% Ta", "family": "dipole layers between amorphous silica and largely crystalline hafnia", "design": {"dopant": "Na", "codopant": "Ta", "share": 25}, "added_cations_1e14_per_cm2": {"Na": 5.44, "Ta": 1.81}, "method": "Learned potentials made this structure. NEP89 quenched the two films, and PET-MAD relaxed them, and then, with every mass set to 25 u, melted the middle of the stack at 5000 K, held it at 3200 K for 4.5 ps, cooled it to 1400 K in 9 ps and then to 100 K, and relaxed it. r²SCAN at 500 eV (PAW, Γ point, dipole correction) then relaxed it for up to 12 steps, towards 0.12 eV/Å. Atoms tagged 0 stayed where the potentials put them, and those tagged 2 moved as one body. The undoped stacks' and crystalline oxides' values were calculated beforehand in the DFT code, with the same PAW files. A threshold shift is the vacuum step of a blank, which is the same stack with a layer of HfO₂, less this stack's.", "check_against_measurements": "This method missed its check: for six elements, differences between mean shifts were 0.32 V off, where 0.25 was allowed and predicting no change gives 0.44. That supports a large change's direction, and not its size. The other quantities are unchecked. No measured shift was compared for Na.", "limits": "There is no silicon channel, gate metal or fixed charge, and the layer was put at the interface by hand. The potentials have no explicit long-range electrostatics. PET-MAD's energies favour large dipoles more than r²SCAN's do, so it probably exaggerates differences between layers. The slab's free faces can set its gap. The melt's height is fixed by an assumed volume for each oxide, which the added thickness mostly repeats.", "note": "This is one small glass. Its step scatters from glass to glass by 0.6 to 1.2 V, depending on the layer, so only the mean of many is a prediction. A state's shares are as the DFT code divides it among the atoms, and another division would give other shares.", "zero_of_the_shifts": "The blank only adds HfO₂ to HfO₂, which should shift nothing, yet its vacuum step lies 0.26 ± 0.05 V from that of the stack with no layer, for an unknown cause. So the zero of these shifts is unsure by about that much, and those from the blank were mostly more negative than the measured ones.", "threshold_shift_of_all_cells_V": {"mean": -1.334, "standard_error": 0.088, "cells": 127, "mean_from_the_stack_with_no_layer": -1.066}, "r2SCAN": {"vacuum_step_hafnia_less_silica_eV": -0.073, "slab_gap_eV": 3.765, "highest_filled_state_shares": {"Si": 0.03, "O": 0.94, "Hf": 0.01, "Ta": 0.0, "Na": 0.01}, "lowest_empty_state_shares": {"Si": 0.22, "O": 0.68, "Hf": 0.01, "Ta": 0.01, "Na": 0.08}, "threshold_shift_V": -1.332, "largest_force_left_eV_per_angstrom": 0.069, "dopants": {"Na": {"effective_coordination_number": 3.34, "oxygen_bond_angstrom": 2.303, "share_of_its_oxygens_on_Si": 0.56, "share_of_its_oxygens_on_Hf": 0.39}, "Ta": {"effective_coordination_number": 4.33, "oxygen_bond_angstrom": 1.906, "share_of_its_oxygens_on_Si": 0.2, "share_of_its_oxygens_on_Hf": 0.7}}, "Si_O_Si_bridges": 45, "oxygens_on_one_Si": 6, "O_O_bonds": 0}, "structure_from_the_learned_potentials": {"cell_angstrom": [10.5, 10.5, 28.0], "elements": "Si O Si O O Si Si O Si O O O O Si O Si O O O O Si O Si O O Si Si Si O O O O Si O O Si O O O Si O O O Si O Si O O O O O O O Si Si O O O O O O O Si Si Si O Si O O Si O O O Hf O O O Hf Hf O Hf O O O O O O O O O O Hf O O O Hf O O O Hf O O O O O Hf O O O Hf O Hf O Hf Hf O Hf O O O O O Hf Hf O Hf Hf O O O Hf O Hf Hf O O Hf O O O Hf O Hf Hf Ta Na Na O O Ta O Na Na O O O O Na Na O", "tags": "0000110001101111111110100001111010101101010011010100110011100000000011001221112122121221222111111121221122212212212212111222111122122112212221111111111111111111", "positions_angstrom": [[4.75, 7.036, 8.453], [2.42, 5.132, 5.707], [0.911, 1.338, 5.972], [9.968, 1.146, 5.203], [8.484, 0.573, 11.768], [7.496, 5.759, 9.17], [4.015, 5.354, 6.085], [6.361, 6.863, 8.663], [9.177, 10.267, 5.636], [10.424, 8.321, 9.798], [7.516, 6.882, 15.051], [8.077, 5.046, 7.806], [2.263, 3.734, 12.402], [4.386, 0.597, 10.847], [6.697, 4.712, 10.162], [0.349, 8.412, 11.433], [3.131, 4.297, 10.003], [9.857, 7.816, 12.46], [4.571, 0.74, 9.241], [2.259, 8.744, 9.028], [1.722, 4.678, 9.26], [4.184, 5.686, 7.694], [3.022, 8.416, 10.417], [8.884, 2.545, 7.918], [4.571, 6.675, 5.297], [6.017, 2.934, 6.06], [1.333, 4.062, 6.301], [7.144, 1.301, 11.198], [1.907, 7.83, 11.446], [7.122, 2.782, 11.804], [3.586, 9.747, 11.148], [9.097, 10.41, 7.276], [0.703, 3.616, 11.934], [2.568, 8.235, 5.316], [3.622, 1.927, 11.328], [8.727, 3.839, 6.945], [0.488, 10.045, 11.745], [7.087, 1.211, 9.55], [7.56, 3.459, 5.855], [7.239, 5.352, 14.514], [10.188, 4.301, 6.308], [5.807, 0.488, 11.638], [1.618, 2.688, 5.466], [0.97, 7.788, 8.669], [1.389, 6.228, 8.876], [10.034, 0.742, 11.257], [4.386, 8.223, 7.393], [0.303, 2.06, 11.703], [6.209, 0.022, 7.312], [9.844, 0.681, 9.658], [0.701, 8.116, 7.134], [10.209, 9.089, 5.116], [0.596, 4.277, 10.412], [3.525, 3.565, 11.403], [6.171, 10.5, 5.682], [0.667, 1.459, 7.572], [8.591, 6.553, 9.918], [4.892, 4.168, 11.992], [4.182, 7.371, 9.95], [5.818, 1.536, 5.221], [7.659, 10.104, 5.106], [1.819, 3.884, 7.822], [4.148, 8.184, 5.77], [5.887, 1.155, 8.422], [1.2, 8.951, 5.83], [4.926, 4.071, 5.668], [9.696, 1.158, 8.162], [5.078, 9.391, 5.181], [10.299, 4.226, 13.099], [6.498, 4.293, 11.714], [1.77, 10.483, 5.842], [5.759, 2.565, 7.631], [1.296, 7.77, 19.293], [4.203, 2.45, 22.47], [0.202, 9.454, 20.881], [4.019, 7.661, 19.159], [3.782, 6.022, 17.162], [5.209, 9.327, 18.831], [6.868, 7.7, 21.367], [1.308, 0.664, 19.226], [4.205, 5.949, 22.469], [3.059, 0.701, 22.892], [9.293, 0.825, 18.59], [5.502, 7.698, 22.839], [3.506, 0.544, 15.426], [0.204, 5.952, 20.881], [5.453, 9.452, 20.883], [0.12, 1.833, 14.547], [0.25, 4.2, 22.836], [7.978, 2.45, 21.078], [7.981, 5.95, 21.076], [2.54, 4.246, 17.414], [3.941, 9.138, 17.087], [6.55, 0.598, 15.464], [4.046, 4.223, 18.996], [5.18, 5.9, 18.779], [8.408, 4.356, 15.141], [3.93, 2.63, 17.114], [8.309, 4.2, 22.889], [10.409, 5.98, 18.788], [5.45, 2.451, 20.883], [3.061, 7.701, 22.891], [9.509, 2.959, 16.859], [1.316, 6.107, 17.371], [0.199, 2.449, 20.878], [9.454, 2.449, 22.466], [3.058, 4.201, 22.894], [4.116, 0.661, 18.781], [5.5, 4.199, 22.839], [9.457, 9.449, 22.47], [6.624, 0.507, 19.097], [9.454, 5.949, 22.466], [0.252, 0.701, 22.838], [7.937, 4.245, 17.492], [1.618, 4.2, 21.365], [2.731, 9.451, 21.079], [2.653, 0.736, 17.401], [5.453, 5.95, 20.882], [6.382, 9.252, 17.105], [9.307, 7.758, 18.904], [1.342, 4.213, 19.136], [8.311, 0.702, 22.894], [4.205, 9.45, 22.468], [6.868, 0.7, 21.368], [6.578, 4.19, 19.222], [10.408, 9.525, 18.664], [7.886, 7.557, 17.368], [6.797, 2.476, 17.348], [2.728, 2.451, 21.08], [2.732, 5.949, 21.079], [5.223, 2.54, 18.712], [5.501, 0.702, 22.84], [1.617, 0.7, 21.364], [2.555, 7.666, 17.736], [1.443, 4.186, 15.602], [7.98, 9.451, 21.085], [1.619, 7.7, 21.365], [6.582, 5.902, 17.356], [8.31, 7.697, 22.893], [0.252, 7.702, 22.837], [6.867, 4.2, 21.365], [9.112, 5.951, 17.209], [7.646, 0.511, 17.318], [0.004, 2.477, 18.719], [10.302, 3.5, 15.067], [9.254, 5.851, 11.858], [8.226, 8.602, 9.121], [1.473, 2.33, 17.351], [7.268, 5.245, 12.784], [5.052, 9.922, 15.584], [8.923, 9.388, 17.019], [4.875, 6.603, 15.228], [5.364, 2.663, 15.311], [9.275, 4.182, 19.044], [5.842, 4.711, 14.887], [1.408, 9.449, 17.27], [5.056, 8.708, 14.302], [8.239, 8.558, 13.772], [1.856, 0.755, 13.668], [6.623, 7.739, 19.169]]}, "structure_after_r2SCAN": {"cell_angstrom": [10.5, 10.5, 28.0], "elements": "Si O Si O O Si Si O Si O O O O Si O Si O O O O Si O Si O O Si Si Si O O O O Si O O Si O O O Si O O O Si O Si O O O O O O O Si Si O O O O O O O Si Si Si O Si O O Si O O O Hf O O O Hf Hf O Hf O O O O O O O O O O Hf O O O Hf O O O Hf O O O O O Hf O O O Hf O Hf O Hf Hf O Hf O O O O O Hf Hf O Hf Hf O O O Hf O Hf Hf O O Hf O O O Hf O Hf Hf Ta Na Na O O Ta O Na Na O O O O Na Na O", "tags": "0000110001101111111110100001111010101101010011010100110011100000000011001221112122121221222111111121221122212212212212111222111122122112212221111111111111111111", "positions_angstrom": [[4.75, 7.036, 8.453], [2.42, 5.132, 5.707], [0.911, 1.338, 5.972], [9.968, 1.146, 5.203], [8.456, 0.565, 11.734], [7.458, 5.724, 9.164], [4.015, 5.354, 6.085], [6.361, 6.863, 8.663], [9.177, 10.267, 5.636], [10.404, 8.231, 9.815], [7.29, 6.544, 14.923], [8.077, 5.046, 7.806], [2.135, 3.793, 12.325], [4.327, 0.603, 10.828], [6.579, 4.634, 10.018], [0.345, 8.343, 11.446], [3.068, 4.274, 9.956], [9.92, 7.731, 12.526], [4.551, 0.773, 9.231], [2.236, 8.76, 9.047], [1.679, 4.688, 9.225], [4.184, 5.686, 7.694], [3.01, 8.397, 10.424], [8.884, 2.545, 7.918], [4.571, 6.675, 5.297], [6.017, 2.934, 6.06], [1.333, 4.062, 6.301], [7.115, 1.275, 11.176], [1.907, 7.78, 11.441], [7.089, 2.773, 11.721], [3.573, 9.731, 11.135], [9.097, 10.41, 7.276], [0.593, 3.576, 11.793], [2.568, 8.235, 5.316], [3.468, 1.877, 11.316], [8.727, 3.839, 6.945], [0.443, 9.98, 11.706], [7.082, 1.166, 9.533], [7.56, 3.459, 5.855], [6.896, 5.072, 14.313], [10.188, 4.301, 6.308], [5.744, 0.529, 11.626], [1.618, 2.688, 5.466], [0.97, 7.788, 8.669], [1.416, 6.237, 8.826], [10.006, 0.694, 11.228], [4.386, 8.223, 7.393], [0.401, 1.995, 11.484], [6.209, 0.022, 7.312], [9.794, 0.591, 9.628], [0.701, 8.116, 7.134], [10.209, 9.089, 5.116], [0.507, 4.293, 10.306], [3.396, 3.515, 11.344], [6.171, 10.5, 5.682], [0.667, 1.459, 7.572], [8.527, 6.476, 9.993], [4.789, 4.079, 11.858], [4.162, 7.356, 9.938], [5.818, 1.536, 5.221], [7.659, 10.104, 5.106], [1.819, 3.884, 7.822], [4.148, 8.184, 5.77], [5.887, 1.155, 8.422], [1.2, 8.951, 5.83], [4.926, 4.071, 5.668], [9.696, 1.158, 8.162], [5.078, 9.391, 5.181], [10.042, 4.043, 12.886], [6.377, 4.231, 11.567], [1.77, 10.483, 5.842], [5.759, 2.565, 7.631], [0.859, 7.156, 18.882], [3.731, 1.835, 22.075], [-0.27, 8.838, 20.487], [3.556, 7.046, 18.754], [3.358, 5.412, 16.738], [4.749, 8.718, 18.451], [6.397, 7.085, 20.972], [0.854, 0.048, 18.827], [3.733, 5.334, 22.074], [2.588, 0.086, 22.497], [8.849, 0.235, 18.163], [5.03, 7.083, 22.444], [3.091, -0.073, 15.042], [-0.267, 5.337, 20.486], [4.981, 8.837, 20.488], [-0.447, 1.428, 14.019], [-0.222, 3.585, 22.441], [7.507, 1.835, 20.683], [7.509, 5.335, 20.681], [2.132, 3.63, 17.042], [3.5, 8.549, 16.705], [6.126, -0.043, 15.052], [3.603, 3.612, 18.6], [4.728, 5.302, 18.373], [8.009, 3.937, 14.803], [3.543, 2.032, 16.691], [7.837, 3.585, 22.494], [9.995, 5.383, 18.412], [4.978, 1.836, 20.488], [2.589, 7.086, 22.496], [9.128, 2.432, 16.486], [0.889, 5.484, 16.973], [-0.272, 1.834, 20.484], [8.982, 1.834, 22.071], [2.586, 3.586, 22.499], [3.666, 0.061, 18.392], [5.028, 3.584, 22.444], [8.985, 8.834, 22.075], [6.164, -0.078, 18.708], [8.982, 5.334, 22.072], [-0.219, 0.086, 22.444], [7.517, 3.655, 17.196], [1.146, 3.585, 20.971], [2.259, 8.836, 20.684], [2.235, 0.113, 17.004], [4.981, 5.334, 20.487], [5.938, 8.668, 16.742], [8.885, 7.19, 18.523], [0.904, 3.599, 18.739], [7.839, 0.087, 22.499], [3.733, 8.835, 22.073], [6.396, 0.085, 20.973], [6.121, 3.563, 18.837], [9.973, 8.932, 18.261], [7.445, 6.97, 17.021], [6.396, 1.876, 16.939], [2.256, 1.836, 20.686], [2.26, 5.334, 20.684], [4.793, 1.925, 18.31], [5.029, 0.087, 22.446], [1.145, 0.084, 20.969], [2.119, 7.054, 17.327], [1.086, 3.567, 15.199], [7.508, 8.836, 20.69], [1.147, 7.085, 20.97], [6.186, 5.281, 17.015], [7.838, 7.082, 22.498], [-0.22, 7.086, 22.442], [6.395, 3.585, 20.97], [8.689, 5.343, 16.896], [7.186, -0.091, 16.935], [-0.414, 1.866, 18.337], [9.862, 3.045, 14.736], [9.082, 5.855, 11.979], [8.194, 8.569, 9.255], [1.065, 1.709, 16.958], [7.056, 5.233, 12.624], [4.618, 9.269, 15.184], [8.505, 8.804, 16.58], [3.9, 5.846, 14.423], [5.169, 2.205, 14.929], [8.842, 3.558, 18.719], [5.486, 4.392, 14.528], [0.968, 8.842, 16.858], [4.533, 8.031, 13.928], [8.604, 8.34, 14.205], [1.636, 0.678, 13.465], [6.146, 7.135, 18.791]]}, "run_times": ["melt and quench of 2 cells with the learned potential PET-MAD, 64 runs (160 atoms): 1,994 to 6,026 s each on 4 vCPUs (AMD EPYC, Intel Xeon).", "r²SCAN relaxation, 127 runs (160 atoms): 106 to 1,113 s each on 16 vCPUs (AMD EPYC, Intel Xeon).", "HSE06 single point, 4 runs (160 atoms): 590 to 739 s each on 16 vCPUs (AMD EPYC, Intel Xeon)."]}